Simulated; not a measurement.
{"formula": "In2AlSb3", "space_group": "I-4m2", "property": "barrier to an ion's migration", "of": {"ion": "Al", "charge": 3, "mechanism": "interstitial", "path": "the easiest"}, "method": {"name": "r²SCAN+rVV10 in a supercell, on paths from nudged elastic bands in the learned potential PET-MAD", "program": "The DFT code, with UPET 0.3.1 and ASE 3.30 for the paths", "known_error": "For insulators' own interstitials we have compared only four barriers with measurements, and plain r²SCAN was 0.2 to 0.4 eV too low for F in three fluorites, and 0.06 for Ag in AgBr."}, "notes": ["The values leave out spin–orbit coupling.", "The remaining notes are on the crystal's structure and ground state.", "Without spin–orbit coupling, a narrow gap in r²SCAN+rVV10 of a compound of Sb, Te, Hg or Tl can be too wide as well as too narrow.", "With spin–orbit coupling a gap in r²SCAN+rVV10 is usually too narrow, so it needn't be nearer the real one than the gap without."], "caution": "Some of these results are doubtful; see the notes after them.", "structure": {"cell": {"a": 4.519, "c": 19.214}, "sites": [["In", "4e", 0, 0, 0.3365], ["Al", "2a", 0, 0, 0], ["Sb", "2c", 0, 0.5, 0.25], ["Sb", "4f", 0, 0.5, 0.5762]], "relaxed_in": "r²SCAN+rVV10", "starting_structure": "a calculated one, made by putting other elements into a structure from the Materials Project or the Crystallography Open Database and relaxing it with the learned potential PET-OMat"}, "values": {"barrier_eV": null}, "ground_state": {"method": "r²SCAN+rVV10", "program": "dft", "energy_above_hull_meV_per_atom": 8, "magnetic_order": "none"}, "notes_on_the_results": {"notes": ["No barrier is given, since with the charge of Al as a simple ion, the supercell of one of the interstitial's forms has no gap left, so either that isn't its charge or the supercell is too small.", "The search ran in the learned potential PET-MAD, in a supercell of 54 atoms that repeats every 13.6 Å, with the crystal's lattice held. The interstitial is made by adding Al³⁺, against a uniform background charge. A real interstitial may take a lower charge than that.", "As the potential relaxes it, without DFT, the interstitial can rest in several forms. Form A is at (0.50, 0.50, 0.00), with 4 Sb at 2.74 Å, 4 Al at 3.25 Å and 2 In at 3.29 Å. Form B, which is 0.06 eV higher, is at (0.00, 0.00, 0.17), with 4 Sb at 2.78 to 2.84 Å, 1 Al at 3.22 Å and 5 In at 3.31 to 3.38 Å. Form C, which is 0.28 eV higher, is at (0.00, 0.50, 0.42), with 2 Al at 2.79 Å, 2 In at 2.93 Å and 6 Sb at 3.12 to 3.23 Å. Form D, which is 0.39 eV higher, is at (0.50, 0.00, 0.25), with 4 In at 2.94 to 2.97 Å and 6 Sb at 3.11 to 3.46 Å. In r²SCAN+rVV10, with the potential's correction for the cell's size, form A is the lowest, and form B is 0.07 eV higher.", "Energies are counted from the interstitial's lowest form, and the potential's values, with the same correction for the cell's size, are in brackets. Those values, all of the potential's other figures below and the lengths of the hops come from structures that the potential relaxed and DFT didn't. The interstitial's hop calculated in r²SCAN+rVV10 is one from form B to form D, of 2.62 Å in the bc plane, with its saddle at 0.68 eV (0.73).", "The potential's own energies, on structures that it relaxed and DFT didn't, give 0.73 eV. Taken as they stand, DFT's give a path in the ab plane at 0.68 eV, which includes +0.02 eV for the cell's size, from structures that the potential relaxed and DFT didn't. That figure fails a check, so it may be far off, and doesn't count as a value.", "In the supercell the potential has 0.70 eV for the saddle that limits its own easiest path, and on the same structures, with no atom moved, a second potential, PET-OMat, has 0.61 eV."]}, "run_times": {"this_property": ["The learned potential PET-MAD, relaxations and nudged elastic bands for an interstitial's hops, then single points of the smaller cell in PET-OMat (55 atoms, at least 3 paths, minima and saddles relaxed again with 325 atoms): 3.7 min on 16 vCPUs (AMD EPYC).", "The learned potential PET-MAD, finite-difference Hessian to precondition DFT's steps, 3 runs (55 atoms): 35 to 36 s each on 4 vCPUs (Intel Xeon), summing to 1.8 min.", "r²SCAN+rVV10 single point, 2 runs (55 atoms, 4 k-points, charged cell): 34 to 35 s each on 4 vCPUs (AMD EPYC).", "r²SCAN+rVV10 single point, 4 runs (55 atoms, 4 k-points, charged cell): 15 to 17 s each on 16 vCPUs (AMD EPYC), summing to 65 s.", "Together these used 88 vCPU-minutes."]}}